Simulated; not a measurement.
{"material": "amorphous Si₀.₈Ti₀.₂O₁.₇₁N₀.₁₉ on GaSb", "family": "amorphous insulators on silicon, germanium and other cubic channels", "design": {"channel": "GaSb", "host": "Si", "guest": "Ti", "share": 0.2, "nitrogen": 0.1}, "what": "one cell of amorphous Si₀.₈Ti₀.₂O₁.₇₁N₀.₁₉", "formula": "Ti8N8O68Si32", "method": "Quenched from the melt with the learned potential PET-MAD, which also gave the vibrations, and relaxed with its cell in r²SCAN (our DFT code). The gap with vibrations is from one snapshot, so its difference from the gap at rest is noisy. A gap is at Γ. It passes over one filled level for every 20 anions, and up to as many empty ones that are spread over fewer than ten atoms. The optical permittivity is from r²SCAN in VASP.", "check_against_measurements": {"summary": "This method failed its check, against internal photoemission from one group on 12 channels and photoemission from seven groups on silicon. Between channels, a change in the insulator's conduction edge over the channel's valence edge was 0.68 eV off (root mean square), where 0.5 was allowed and predicting no change gives 0.70. A change of insulator was 0.69 eV off for electrons, against 0.64, and 0.87 for holes, against 0.92. Without silica, both were about twice as far off as predicting no change. Against internal photoemission, the conduction edges of insulators other than silica lay 0.5 eV too low on silicon, on average, and 0.5 eV too high on germanium. Barriers for holes were 0.7 eV too high on average, and Al₂O₃'s and HfO₂'s on silicon 0.9 to 2.3 eV too high. Nine of the alloy channels weren't compared, SiGe among them. The channel's gap, which the barrier for electrons subtracts, is unchecked, as are the density, the permittivity and the bonds.", "properties": {}}, "caveats": ["By our own rule, a cell is partly crystallised if its cations' strongest Bragg peak is over half a perfect crystal's. Glassy ones have 0.15 to 0.4 of it, and some lie between.", "The hybrid's gaps of these glasses can miss those of real films by about 2 eV either way. Silica's is 9.9 eV against a measured 8.9 (Afanas'ev and Stesmans, 2000)."], "quench_ps": 13.8, "partly_crystallised": false, "density_g_cm3": 2.5, "optical_permittivity_zz": 2.747, "gap_ev": {"r2scan": 4.045, "hse06": 5.277, "dielectric_dependent_pbe0": 7.205, "dielectric_dependent_pbe0_with_vibrations": 6.942}, "cations": {"Si": {"anions_around": 4.0, "median_bond_angstrom": 1.631}, "Ti": {"anions_around": 4.625, "median_bond_angstrom": 1.841}}, "largest_force_left_ev_angstrom": 0.047, "structure_from_learned_potential": {"lattice_angstrom": [[11.817, 0.0, 0.0], [0.0, 11.817, 0.0], [0.0, 0.0, 11.817]], "sites_fractional": [["O", 0.3969, 0.2025, 0.1432], ["N", 0.1729, 0.2616, 0.1976], ["O", 0.2712, 0.3849, 0.4893], ["O", 0.3311, 0.8096, 0.5684], ["Si", 0.0529, 0.597, 0.65], ["O", 0.7447, 0.2698, 0.2824], ["O", 0.4062, 0.1207, 0.7193], ["Si", 0.955, 0.1027, 0.2472], ["Ti", 0.0603, 0.5564, 0.1278], ["Si", 0.4789, 0.7239, 0.0788], ["O", 0.0498, 0.9871, 0.9126], ["Si", 0.6898, 0.2834, 0.7653], ["Si", 0.4322, 0.8952, 0.5256], ["O", 0.2324, 0.0948, 0.8558], ["Si", 0.9646, 0.4264, 0.4613], ["O", 0.9118, 0.8984, 0.5007], ["Si", 0.7574, 0.5826, 0.4746], ["Ti", 0.7605, 0.2417, 0.1434], ["Si", 0.0651, 0.2732, 0.1086], ["Si", 0.2426, 0.0447, 0.4289], ["O", 0.9332, 0.6419, 0.706], ["O", 0.1478, 0.983, 0.5078], ["O", 0.0566, 0.0226, 0.2128], ["O", 0.4259, 0.5963, 0.0749], ["Si", 0.5971, 0.4338, 0.5777], ["Si", 0.9729, 0.6139, 0.8366], ["O", 0.7924, 0.3761, 0.0664], ["N", 0.6426, 0.147, 0.8007], ["O", 0.7464, 0.8335, 0.3498], ["O", 0.6869, 0.9271, 0.8742], ["O", 0.0486, 0.8893, 0.7177], ["Si", 0.2202, 0.4833, 0.7911], ["O", 0.5303, 0.1983, 0.3252], ["O", 0.2087, 0.1762, 0.4187], ["O", 0.9617, 0.7677, 0.3337], ["N", 0.4835, 0.8465, 0.3931], ["Ti", 0.1997, 0.3215, 0.3672], ["Si", 0.3668, 0.1183, 0.8485], ["N", 0.3334, 0.5001, 0.8853], ["O", 0.2084, 0.3472, 0.8326], ["O", 0.3726, 0.8087, 0.0685], ["O", 0.9678, 0.1381, 0.3753], ["O", 0.8291, 0.6959, 0.503], ["O", 0.4169, 0.011, 0.919], ["O", 0.7716, 0.144, 0.4693], ["Si", 0.0913, 0.7388, 0.3025], ["O", 0.686, 0.9014, 0.0927], ["O", 0.7114, 0.3769, 0.8655], ["O", 0.3113, 0.6058, 0.4824], ["O", 0.8168, 0.2649, 0.7075], ["N", 0.2661, 0.9768, 0.2986], ["O", 0.5544, 0.7315, 0.191], ["Ti", 0.3086, 0.9104, 0.9731], ["Si", 0.0745, 0.8645, 0.85], ["O", 0.8317, 0.0452, 0.2136], ["O", 0.6548, 0.6254, 0.3902], ["Ti", 0.6089, 0.7607, 0.3315], ["N", 0.0978, 0.5545, 0.7865], ["O", 0.6927, 0.5332, 0.5863], ["O", 0.3961, 0.2432, 0.9037], ["O", 0.035, 0.4078, 0.089], ["Si", 0.801, 0.9758, 0.0989], ["Si", 0.8608, 0.8007, 0.4208], ["O", 0.2749, 0.4995, 0.6697], ["Si", 0.3062, 0.2994, 0.1731], ["O", 0.2227, 0.9822, 0.0737], ["O", 0.209, 0.84, 0.8766], ["O", 0.1799, 0.7634, 0.4026], ["N", 0.9933, 0.7486, 0.9002], ["O", 0.9225, 0.3081, 0.5142], ["O", 0.6168, 0.179, 0.1212], ["O", 0.9469, 0.2143, 0.1622], ["O", 0.0931, 0.1967, 0.9977], ["O", 0.0961, 0.6053, 0.2666], ["Si", 0.8287, 0.3985, 0.9352], ["Si", 0.3211, 0.3545, 0.9118], ["Si", 0.9084, 0.2025, 0.7904], ["Si", 0.6733, 0.8301, 0.9732], ["O", 0.0292, 0.501, 0.5579], ["O", 0.1308, 0.8172, 0.1964], ["Si", 0.1711, 0.9494, 0.1963], ["Ti", 0.0187, 0.965, 0.5865], ["O", 0.1385, 0.6922, 0.6021], ["Si", 0.5097, 0.1484, 0.2006], ["O", 0.7765, 0.7398, 0.9713], ["Si", 0.3353, 0.4877, 0.5476], ["O", 0.0584, 0.3935, 0.3675], ["O", 0.4845, 0.0135, 0.2252], ["O", 0.9478, 0.6578, 0.0971], ["Si", 0.7325, 0.0588, 0.873], ["Ti", 0.5454, 0.0789, 0.6694], ["O", 0.558, 0.7583, 0.9702], ["Si", 0.2425, 0.7187, 0.5154], ["O", 0.0419, 0.1741, 0.7818], ["N", 0.3804, 0.0177, 0.4658], ["O", 0.8543, 0.0769, 0.8127], ["O", 0.9032, 0.8872, 0.0712], ["O", 0.7779, 0.0799, 0.0078], ["O", 0.9076, 0.2908, 0.8991], ["O", 0.4698, 0.4785, 0.5663], ["Si", 0.3174, 0.5356, 0.0227], ["O", 0.317, 0.3876, 0.0546], ["O", 0.6339, 0.3674, 0.4647], ["O", 0.3306, 0.3746, 0.2824], ["Si", 0.9006, 0.1763, 0.4899], ["Si", 0.41, 0.9611, 0.3297], ["Si", 0.9061, 0.7605, 0.0151], ["O", 0.5224, 0.9271, 0.6244], ["O", 0.5723, 0.1572, 0.5503], ["O", 0.8514, 0.4957, 0.4214], ["Ti", 0.6465, 0.2241, 0.4216], ["O", 0.9555, 0.1043, 0.5931], ["O", 0.6015, 0.348, 0.6845], ["O", 0.1959, 0.5849, 0.0562], ["O", 0.8923, 0.5212, 0.9042], ["Si", 0.102, 0.1135, 0.89]]}, "structure_after_r2scan": {"lattice_angstrom": [[11.698, -0.103, -0.115], [-0.103, 11.502, 0.137], [-0.115, 0.137, 12.254]], "sites_fractional": [["O", 0.3988, 0.2053, 0.1477], ["N", 0.1729, 0.2645, 0.1989], ["O", 0.2858, 0.3741, 0.4904], ["O", 0.3293, 0.8077, 0.5651], ["Si", 0.0466, 0.5977, 0.6499], ["O", 0.7462, 0.274, 0.2855], ["O", 0.4028, 0.122, 0.7263], ["Si", 0.9518, 0.0994, 0.2459], ["Ti", 0.0596, 0.5592, 0.1235], ["Si", 0.4766, 0.7244, 0.0862], ["O", 0.05, 0.9884, 0.913], ["Si", 0.6914, 0.2863, 0.7632], ["Si", 0.4346, 0.8936, 0.5249], ["O", 0.2363, 0.1005, 0.8687], ["Si", 0.9669, 0.425, 0.462], ["O", 0.923, 0.8984, 0.4936], ["Si", 0.7619, 0.5809, 0.4687], ["Ti", 0.7612, 0.2453, 0.1521], ["Si", 0.066, 0.2735, 0.1092], ["Si", 0.2448, 0.0426, 0.4262], ["O", 0.9291, 0.6426, 0.7062], ["O", 0.1553, 0.9779, 0.5088], ["O", 0.0549, 0.0202, 0.216], ["O", 0.4226, 0.5931, 0.0823], ["Si", 0.599, 0.4366, 0.575], ["Si", 0.9735, 0.6141, 0.8326], ["O", 0.789, 0.3774, 0.0628], ["N", 0.6404, 0.1462, 0.7949], ["O", 0.7483, 0.8403, 0.3494], ["O", 0.6784, 0.922, 0.8726], ["O", 0.0565, 0.8926, 0.7215], ["Si", 0.2216, 0.4834, 0.7907], ["O", 0.5308, 0.1957, 0.3258], ["O", 0.2052, 0.175, 0.4118], ["O", 0.9606, 0.7689, 0.3262], ["N", 0.487, 0.8436, 0.3997], ["Ti", 0.2077, 0.3261, 0.3672], ["Si", 0.3724, 0.1227, 0.8531], ["N", 0.3318, 0.5076, 0.888], ["O", 0.2096, 0.3451, 0.8386], ["O", 0.371, 0.8121, 0.0744], ["O", 0.9576, 0.1301, 0.3707], ["O", 0.8369, 0.6958, 0.4965], ["O", 0.4223, 0.0138, 0.9249], ["O", 0.7661, 0.1339, 0.4706], ["Si", 0.0903, 0.7357, 0.2988], ["O", 0.6851, 0.8953, 0.0859], ["O", 0.7086, 0.3779, 0.8627], ["O", 0.2989, 0.5998, 0.489], ["O", 0.821, 0.2713, 0.7118], ["N", 0.2666, 0.9763, 0.3007], ["O", 0.5511, 0.7351, 0.1965], ["Ti", 0.307, 0.9177, 0.9813], ["Si", 0.0772, 0.8671, 0.8509], ["O", 0.8276, 0.0446, 0.2017], ["O", 0.6569, 0.6237, 0.3874], ["Ti", 0.6093, 0.7628, 0.3322], ["N", 0.0987, 0.5563, 0.781], ["O", 0.7019, 0.5334, 0.5802], ["O", 0.4059, 0.2506, 0.9052], ["O", 0.0328, 0.4093, 0.0836], ["Si", 0.7993, 0.9762, 0.0886], ["Si", 0.8659, 0.8035, 0.4144], ["O", 0.2773, 0.4859, 0.6729], ["Si", 0.3072, 0.3029, 0.1749], ["O", 0.2229, 0.9896, 0.0795], ["O", 0.2119, 0.8431, 0.884], ["O", 0.1764, 0.7593, 0.3999], ["N", 0.9922, 0.7488, 0.8972], ["O", 0.9184, 0.3022, 0.5068], ["O", 0.6194, 0.1744, 0.1287], ["O", 0.9465, 0.2164, 0.1645], ["O", 0.0922, 0.1979, 0.0021], ["O", 0.0938, 0.6008, 0.261], ["Si", 0.8252, 0.3963, 0.9361], ["Si", 0.3233, 0.3579, 0.9165], ["Si", 0.9075, 0.2033, 0.7965], ["Si", 0.669, 0.8241, 0.9714], ["O", 0.0233, 0.4973, 0.5634], ["O", 0.1341, 0.8149, 0.196], ["Si", 0.1727, 0.9518, 0.1975], ["Ti", 0.0273, 0.96, 0.5867], ["O", 0.1293, 0.6975, 0.5973], ["Si", 0.511, 0.1465, 0.2049], ["O", 0.7733, 0.7342, 0.9658], ["Si", 0.3362, 0.483, 0.5543], ["O", 0.0669, 0.3979, 0.3775], ["O", 0.4853, 0.0077, 0.2298], ["O", 0.9448, 0.6585, 0.093], ["Si", 0.7289, 0.0558, 0.8691], ["Ti", 0.5401, 0.0814, 0.6696], ["O", 0.552, 0.7502, 0.9773], ["Si", 0.2352, 0.718, 0.514], ["O", 0.0424, 0.18, 0.7884], ["N", 0.3843, 0.0181, 0.4621], ["O", 0.852, 0.0722, 0.811], ["O", 0.9028, 0.889, 0.0612], ["O", 0.7727, 0.0804, 0.9984], ["O", 0.9018, 0.2849, 0.9049], ["O", 0.4732, 0.4895, 0.5705], ["Si", 0.3135, 0.5403, 0.0204], ["O", 0.3138, 0.3885, 0.0535], ["O", 0.627, 0.3704, 0.464], ["O", 0.3352, 0.3806, 0.279], ["Si", 0.8987, 0.1667, 0.4847], ["Si", 0.4113, 0.9581, 0.3336], ["Si", 0.9045, 0.7598, 0.007], ["O", 0.5209, 0.9274, 0.6254], ["O", 0.5672, 0.1623, 0.5524], ["O", 0.8549, 0.4951, 0.4158], ["Ti", 0.643, 0.223, 0.4254], ["O", 0.9625, 0.1007, 0.5871], ["O", 0.6045, 0.3503, 0.6802], ["O", 0.1929, 0.5919, 0.0506], ["O", 0.8942, 0.5198, 0.9018], ["Si", 0.1036, 0.1191, 0.8955]]}, "run_times": ["r²SCAN and HSE06 on the channel's crystal in our DFT code (8 atoms): 64 s on 16 vCPUs (AMD EPYC).", "melt, quench and vibrations of the glass with PET-MAD, 6 runs (116 atoms): 2,561 to 2,648 s each on 4 vCPUs (AMD EPYC).", "r²SCAN relaxation of the glass in our DFT code, 6 runs (116 atoms): 139 to 370 s each on 16 vCPUs (Intel Xeon).", "levels of the glass in our DFT code, once with HSE06 and twice with dielectric-dependent PBE0, 6 runs (116 atoms): 276 to 743 s each on 16 vCPUs (Intel Xeon).", "melt and quench of the insulator on the channel with PET-MAD, 10 runs (274 atoms): 931 to 1,778 s each on 16 vCPUs (AMD EPYC, Intel Xeon).", "r²SCAN relaxation of the stack in our DFT code, 10 runs (274 atoms): 431 to 976 s each on 16 vCPUs (AMD EPYC, Intel Xeon)."]}